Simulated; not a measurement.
{"formula": "VAsP", "space_group": "C2/m", "property": "relaxed structure and formation energy", "method": {"name": "r²SCAN", "program": "dft", "known_error": "On compounds other than oxides and halides in our tests, it missed measured formation enthalpies by 0.06 eV per atom and volumes by 1.6% on average. Its competing phases and elements may have used any of our builds. Put on one zero, their energies agreed within 0.13 meV per atom in nine of ten, but about one magnetic run in fifty ended in another state."}, "notes": ["A learned potential took the relaxation's first steps, and DFT finished it. No distortion of lower symmetry was looked for, except any that an order of spins or orbitals brings, so the crystal may be unstable against one.", "The hull is built from a list of measured and predicted phases of these elements, in the same method. Most of those were relaxed by a learned potential and then loosely by DFT, which in a few left the potential's cell as it was.", "In our tests the cohesive energies of 22 transition metals missed by 0.4 eV per atom on average, and a compound carries its elements' errors in proportion.", "The states at the Fermi level are averaged over about 0.1 eV.", "Our list of phases has no other structure of this formula, so none was compared."], "structure": {"cell": {"a": 8.747, "b": 3.207, "c": 7.282, "beta": 120.22}, "sites": [["V", "4i", 0.1615, 0, 0.2065], ["As", "4i", 0.4051, 0, 0.1084], ["P", "4i", 0.141, 0, 0.5303]], "relaxed_in": "r²SCAN", "before_relaxation": {"source": "a calculated one from the Open Quantum Materials Database", "space_group": "C2/m", "cell": {"a": 8.796, "b": 3.2, "c": 7.294, "beta": 120.17}, "sites": [["V", "4i", 0.1613, 0, 0.2065], ["As", "4i", 0.4054, 0, 0.1112], ["P", "4i", 0.1413, 0, 0.5302]]}}, "values": {"formation_energy_eV_per_atom": -0.537, "energy_above_hull_meV_per_atom": 75, "cohesive_energy_eV_per_atom": 4.18, "band_gap_eV": 0.0, "states_at_fermi_level_per_eV_per_atom": 0.13, "unenhanced_sommerfeld_coefficient_mJ_per_K2_per_mol_of_atoms": 0.3, "density_g_per_cm3": 5.9, "volume_Å3_per_atom": 14.71, "magnetic_order": "none", "dimensions_of_bonding": 3, "is_polar": false, "nearest_neighbours_Å": {"P–P": 2.28, "V–P": 2.43, "V–As": 2.55}, "neighbours": {"V": "3 P (2 at 2.43 and 1 at 2.45 Å), 5 As (2 at 2.55, 1 at 2.57 and 2 at 2.61 Å) and 3 V (1 at 2.91 and 2 at 3.21 Å)", "As": "5 V (2 at 2.55, 1 at 2.57 and 2 at 2.61 Å) and 3 As (1 at 2.81 and 2 at 2.85 Å)", "P": "3 P (1 at 2.28 and 2 at 2.69 Å) and 3 V (2 at 2.43 and 1 at 2.45 Å)"}, "lowest_mixture_of_other_formulas": [{"formula": "VP", "space_group": "P6_3/mmc", "share_of_atoms": 0.667, "formation_energy_eV_per_atom": -0.918, "structure_is_from": "the Materials Project"}, {"formula": "As", "share_of_atoms": 0.333}], "energy_above_that_mixture_meV_per_atom": 75}, "notes_on_the_results": {"notes": ["Through its 5 As and 3 P, V shares faces with 3 V, edges with 6 V, and corners with 4 V.", "The formation energy is relative to bcc V, black As (not its usual form) and black P (measured enthalpies usually start from red P or else from white P, which lies higher).", "No lower state came from starting with parallel spins.", "It has no gap, as the valence and conduction bands overlap, by at least 0.36 eV."]}, "run_times": {"relaxation_and_ground_state": ["The learned potential PET-OMat, first guess at the structure, which DFT may not use (6 atoms): 8 s on 4 vCPUs (AMD EPYC).", "r²SCAN single point, 5 runs (6 atoms): from 8 s (384 k-points, light settings) to 16 s (1,080 k-points) on 4 vCPUs (AMD EPYC), summing to 58 s.", "r²SCAN relaxation (6 atoms, 480 k-points, 7 steps): 10 s on 16 vCPUs (AMD EPYC).", "r²SCAN single point with band energies, 2 runs (6 atoms, 480 k-points): 8 s (bands at 619 k-points) and 19 s (bands at 2,481 k-points) on 16 vCPUs (AMD EPYC).", "r²SCAN single point with band energies, 2 runs (6 atoms, 480 k-points): 11 s (bands at 29 k-points) and 11 s (bands at 19 k-points) on 4 vCPUs (AMD EPYC).", "Together these used 16 vCPU-minutes."]}}